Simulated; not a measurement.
{"formula": "MgHgZn2S4", "space_group": "I-42m", "property": "electronic permittivity and Born charges", "method": {"name": "HSE06 perturbation theory, with the ions held, on the structure from r²SCAN", "program": "dft", "known_error": "In our tests of HSE06 on 19 crystals without moments, the electronic permittivity was typically 2% from the measured one, and at worst 35% too low."}, "notes": ["Those differ slightly, which adds to the error of any difference between the runs, and can by itself fail a check.", "The indices and the reflectance, at normal incidence, hold well below the gap and above the vibrations, and the polarisability is by Clausius and Mossotti's relation. A single permittivity is a mean over directions, and the single index and the reflectance follow from the mean electronic permittivity. The principal indices are listed lowest first, and the birefringence is their spread.", "Tensors have x along a and y in the plane of a and b, and a Born tensor is that of the atom at its site's listed position, with a row for each direction of the field.", "The structure's stability wasn't tested in HSE06.", "The values leave out spin–orbit coupling.", "The remaining notes are on the crystal's structure and ground state.", "The gap in r²SCAN is typically 20 to 30% too narrow, by our tests."], "caution": "Some of these results are doubtful; see the notes after them.", "structure": {"cell": {"a": 5.544, "c": 11.337}, "sites": [["Mg", "2a", 0, 0, 0], ["Hg", "2b", 0, 0, 0.5], ["Zn", "4d", 0, 0.5, 0.25], ["S", "8i", 0.2406, 0.2406, 0.1358]], "relaxed_in": "r²SCAN", "starting_structure": "a calculated one from the Alexandria database"}, "values": {"electronic_permittivity": 5.21, "refractive_index": 2.28, "principal_refractive_indices": [2.276, 2.276, 2.295], "birefringence": 0.019, "reflectance_below_the_gap": 0.153, "electronic_polarisability_Å3_per_formula_unit": 24.3, "electronic_permittivity_tensor": [[5.18, 0, 0], [0, 5.18, 0], [0, 0, 5.27]], "born_charges_e": [{"site": "Mg", "mean": 1.96, "tensor": [[1.96, 0, 0], [0, 1.96, 0], [0, 0, 1.97]]}, {"site": "Hg", "mean": 2.4, "tensor": [[2.27, 0, 0], [0, 2.27, 0], [0, 0, 2.65]]}, {"site": "Zn", "mean": 2.06, "tensor": [[2.11, -0.33, 0], [0.33, 2.11, 0], [0, 0, 1.96]]}, {"site": "S", "mean": -2.12, "tensor": [[-2.11, 0.07, 0.09], [0.07, -2.11, 0.09], [0.03, 0.03, -2.13]]}]}, "ground_state": {"method": "r²SCAN", "program": "dft", "energy_above_hull_meV_per_atom": 31, "magnetic_order": "none"}, "notes_on_the_results": {"notes": ["The field's k-mesh was a little too coarse. So HSE06's response is corrected by two thirds of the change that r²SCAN shows from that mesh to a converged one, since HSE06's electronic permittivity changed by about that share in our tests. Uncorrected, the mean electronic permittivity is 5.08."]}, "run_times": {"this_property": ["HSE06 single point (8 atoms, 32 k-points): 11 s on 16 vCPUs (AMD EPYC).", "HSE06 DFPT permittivity and Born charges with their ground state (8 atoms, 32 k-points): 5.7 min on 16 vCPUs (AMD EPYC).", "r²SCAN DFPT permittivity and Born charges with their ground state (8 atoms, 32 k-points): 77 s on 4 vCPUs (AMD EPYC).", "r²SCAN DFPT permittivity and Born charges with their ground state (8 atoms, 5×5×5 k-mesh, further k-points of its own for the field's response): 11 s on 16 vCPUs (AMD EPYC).", "Together these used 1.7 vCPU-hours."]}}